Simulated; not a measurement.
{"formula": "Rb2NbBr6", "space_group": "I4/mmm", "property": "electric field gradients and quadrupole couplings", "method": {"name": "r²SCAN+rVV10", "program": "dft", "known_error": "In our tests on 74 crystals, none a known magnet or with a U, 83 quadrupole couplings lay typically 10% from the measured ones, but small ones can be far off, and in four salts with nearly degenerate d orbitals Fe's Mössbauer splittings were mostly 1.6 to 3 times too large."}, "notes": ["The gradients are for atoms at rest. Vzz is the tensor's principal value of largest size. A coupling is the size of eQVzz/h, for the isotope's tabulated quadrupole moment Q (Stone, IAEA, INDC(NDS)-0833, 2021). A site's number counts its element's sites in the structure's order.", "The gradients are those of the magnetic state, whose order, uneven filling of the orbitals or slight distortion can give a site a gradient or an asymmetry that the structure's symmetry forbids. Where it makes a site's atoms differ, the largest is given. An NQR line leaves out the hyperfine field of that order, which would split it.", "The remaining notes are on the crystal's structure and ground state.", "Without a U, the gap in r²SCAN+rVV10 of a compound with moments on an open d shell can be several times too narrow.", "r²SCAN+rVV10 can choose the wrong magnetic order, or give one to a crystal that really has none."], "values": {"sites": {"Rb": {"Vzz_1e21_V_per_m2": -0.78, "asymmetry": 0.0, "isotope": "87Rb", "quadrupole_coupling_size_MHz": 2.52, "highest_NQR_line_MHz": 1.26}, "Nb": {"Vzz_1e21_V_per_m2": 11.1, "asymmetry": 0.0, "isotope": "93Nb", "quadrupole_coupling_size_MHz": 86.0, "highest_NQR_line_MHz": 14.3}, "Br1": {"Vzz_1e21_V_per_m2": 13.0, "asymmetry": 0.0, "Vzz_axis": "along c (towards a neighbouring Nb)", "isotope": "79Br", "quadrupole_coupling_size_MHz": 96.7, "highest_NQR_line_MHz": 48.4}, "Br2": {"Vzz_1e21_V_per_m2": 16.7, "asymmetry": 0.42, "Vzz_axis": "at right angles to c (towards a neighbouring Nb)", "isotope": "79Br", "quadrupole_coupling_size_MHz": 125, "highest_NQR_line_MHz": 64.3}}}, "structure": {"cell": {"a": 7.628, "c": 9.951}, "sites": [["Rb", "4d", 0, 0.5, 0.25], ["Nb", "2a", 0, 0, 0], ["Br", "4e", 0, 0, 0.2544], ["Br", "8h", 0.2412, 0.2412, 0]], "relaxed_in": "r²SCAN+rVV10", "starting_structure": "a guess, made by putting other elements into another crystal's structure, and relaxing or resizing it with learned potentials"}, "ground_state": {"method": "r²SCAN+rVV10", "program": "dft", "energy_above_hull_meV_per_atom": 0, "magnetic_order": "antiferromagnetic"}, "notes_on_the_results": {"notes": ["By Löwdin's projections, Br1's p orbital along the axis of Vzz holds 1.70 electrons, and the two across it 1.84 each on average; Br2's p orbital along the axis of Vzz holds 1.70 electrons, and the two across it 1.89 each on average. These counts move charge from anions to cations, so they compare only between sites with like neighbours, and to about 0.03 electron. In our tests an imbalance of under 0.2 electron followed the gradient poorly."]}, "run_times": {"this_property": ["r²SCAN+rVV10 single point with electric field gradients (18 atoms, 64 k-points, spin-polarised): 30 s on 16 vCPUs (Intel Xeon).", "r²SCAN+rVV10 single point (18 atoms, 64 k-points, spin-polarised): 40 s on 16 vCPUs (Intel Xeon).", "Together these used 19 vCPU-minutes."]}}